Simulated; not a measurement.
{"formula": "Tl3AsSe3", "space_group": "R3m", "property": "the elastic constants, and the bulk, shear and Young's moduli", "method": {"name": "small strains, starting from the crystal as relaxed in PBE+D3", "program": "our DFT code", "run_in": "PBE+D3", "as_run": ["Our DFT code strained the relaxed crystal, in PBE+D3."], "in_general": "The cell is strained slightly along each independent direction, its atoms are relaxed, and the elastic constants are read from the stresses, in the ground state's own method and magnetic order. The moduli are Hill's means for a dense polycrystal at 0 K. They say how a perfect crystal gives at first, and nothing of when it yields or breaks. Our DFT code, VASP or ABINIT gives the forces and stresses, and our own scripts fit the constants to them. Outside our DFT code they also relax the atoms, and they correct VASP's stress for its cutoff."}, "notes": ["Our DFT code strained the relaxed crystal, in PBE+D3."], "structure": {"cell": {"a": 9.873, "c": 7.11}, "sites": [["Tl", "9b", 0.1278, 0.8722, 0], ["As", "3a", 0, 0, 0.594], ["Se", "9b", 0.1269, 0.8731, 0.4435]], "relaxed_in": "PBE+D3", "starting_structure": "a calculated one from the Materials Project"}, "values": {"bulk_modulus_in_GPa": 23, "shear_modulus_in_GPa": 7, "Young's_modulus_in_GPa": 20}, "notes_on_the_results": {"notes": ["Elastic constants in GPa (atoms relaxed under strains of about 1%, x along a and y in the plane of a and b): C₁₁ = 31.7, C₁₂ = 15.8, C₁₃ = 19.1, C₃₃ = 32.8, C₄₄ = 7.8, C₁₄ = 1.2.", "A polycrystal, by Hill's mean: bulk modulus 22.6 GPa, shear modulus 7.4 GPa, Young's modulus 20.1 GPa, Poisson's ratio 0.35."]}, "run_times": {"this_calculation": ["Our DFT code, PBE+D3 relaxation in a fixed cell for the elastic constants, 5 runs (7 atoms, 11×11×11 k-mesh): from 6 s (1 step) to 4.2 min (7 steps) on 16 vCPUs, summing to 14 min.", "Our DFT code, PBE+D3 single point for the elastic constants (7 atoms, 11×11×11 k-mesh): 21 s on 4 vCPUs (Intel Xeon).", "Together these used 3.7 vCPU-hours."]}}